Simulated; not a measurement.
{"material": "α-FeSi₂ on BeTe(110)", "family": "semiconductors under one contact", "design": {"semiconductor": "BeTe", "face": "(110)", "contact": "alpha-FeSi2"}, "name": "α-FeSi₂ on BeTe(110)", "semiconductor": "BeTe", "semiconductor_face": "(110)", "contact": "alpha-FeSi2", "contact_structure": "tetragonal", "contact_space_group": "P4/mmm", "spin": "none, so any magnetic order is left out", "terminating_element": null, "segregated_element": null, "method": "Periodic cells of alternating semiconductor and contact, each with two interfaces and its own orientation of the contact, which takes the strain. The learned potential PET-MAD chose each cell's endings and arrangement. Our DFT code then relaxed all but the semiconductor's middle in r²SCAN (PAW, 480 eV). A barrier joins r²SCAN's Fermi level to the bulk's HSE06 band edges through the electrostatic potential in that middle, with spin–orbit coupling in the valence edge. It and the interface energy are means of the cell's two interfaces. The interface energy is against the bulk semiconductor and the strained contact, whose strain energy is the learned potential's, at the chemical potentials given, and against the pure element for any added atoms. A relaxation has settled once its forces are under 0.12 eV/Å and the next step promises under 0.03 eV, or once they are under 0.35 eV/Å and two steps have gained under 0.03 eV.", "check_against_measurements": {"summary": "The calculated electron barriers were compared with 84 published values, for cleanly laid metals and a few silicides on 16 semiconductors, and their difference between two semiconductors under one contact was 0.42 eV off (root mean square), or 0.38 eV without two partly finished cases. Diamond, SiC, GaN and ZnO were then set aside, as their barriers had been 0.6 to 1.2 eV off in separate checks of changing the contact, and on the other eleven it was 0.30 eV off, against 0.58 eV for predicting none, with barriers that were 0.16 eV too low on average, and nearly 0.4 eV on ZnS, ZnTe and CdTe. The difference between two contacts on one III–V crystal was worse than predicting none, and so was that between two nitrides or other such compounds on Si or Ge. On Ge, counting a later comparison, six of the seven contacts that were calculated under 0.35 eV measure 0.49 to 0.60. The ordered alloys, InAs, GaSb, AlSb, AlP, BP, BAs, BeTe, CdSe, the polar faces of CdS, compound contacts on any of these but Si and Ge, hole barriers, interface energies and the effect of changing the face are unchecked.", "properties": {"electron barrier": {"bar": "missed, with an error in a change of 0.42 eV, against a bar of 0.40 and 1.50 for predicting no change, once two partly finished cases are counted", "least_change_taken_as_resolved": "0.45 eV"}}, "failed": {"a barrier's change between two contacts on one III–V crystal": "an error in a change of 0.22 eV, against a bar of 0.40 and 0.17 for predicting no change", "a barrier's change between two nitrides or other such compounds on Si or Ge": "an error in a change of 0.36 eV, against a bar of 0.40 and 0.26 for predicting no change"}}, "notes": ["every interface is clean and at 0 K; the search lets the outer 3 to 4 Å of each crystal mix, which for a reactive metal can take up most or all of the contact, as that may be only 11 Å thick", "the search is short and can miss the lowest arrangement, and the barriers have no image lowering or band bending", "the k-mesh is shifted to leave out the zone's centre, so states at a band's very edge aren't sampled; a negative barrier means that the Fermi level lies in the band, and its size is rough", "VASP supplied the band edges' small steps from the k-mesh to the true extrema, and the spin–orbit shift"], "caution": "Some of these results are doubtful; see the notes after them.", "electron_barrier_eV": 1.54, "hole_barrier_eV": 0.87, "hse06_band_gap_eV": 2.41, "interface_energy_J_per_m2": 2.0, "values_are": "means over the cells", "cells_without_a_result": 0, "barrier_standard_error_eV": 0.24, "barrier_standard_error_is": "from these cells' scatter", "chemical_potentials_against_the_elements_eV": {"Be": -0.47, "Te": -0.47, "Fe": -0.32, "Si": -0.16}, "cells": [{"contact_face": "(001)", "contact_strains_percent": [5.5, -0.6], "area_angstrom2": 45.3, "formula": "Be25Fe24Si36Te28", "electron_barrier_eV": 1.03, "hole_barrier_eV": 1.38, "interface_energy_J_per_m2": 2.1, "rough_electron_barriers_at_the_semiconductors_upper_and_lower_faces_from_the_field_in_its_middle_eV": [1.14, 0.92], "k_mesh": [6, 4, 1], "largest_force_eV_per_angstrom": 0.091, "relaxation_settled": true, "thickest_mixed_layer_angstrom": 0.0, "contact_atoms": 60, "contact_atoms_over_3.6_angstrom_from_the_semiconductors": 38, "structure_from_the_learned_potential": {"lattice_angstrom": [[0.0, 5.66, 0.0], [-8.005, 0.0, 0.0], [-1.938, -0.679, 46.554]], "species": ["Si", "Si", "Si", "Si", "Si", "Si", "Fe", "Fe", "Fe", "Fe", "Fe", "Fe", "Be", "Be", "Te", "Te", "Te", "Te", "Te", "Be", "Be", "Be", "Be", "Te", "Te", "Te", "Te", "Be", "Be", "Te", "Te", "Be", "Be", "Te", "Te", "Be", "Be", "Te", "Te", "Be", "Be", "Te", "Te", "Be", "Be", "Te", "Te", "Be", "Be", "Te", "Te", "Be", "Be", "Te", "Te", "Be", "Be", "Be", "Be", "Te", "Te", "Te", "Te", "Te", "Be", "Fe", "Fe", "Fe", "Fe", "Fe", "Fe", "Si", "Si", "Si", "Si", "Si", "Si", "Si", "Si", "Si", "Si", "Si", "Si", "Fe", "Fe", "Fe", "Fe", "Fe", "Fe", "Si", "Si", "Si", "Si", "Si", "Si", "Si", "Si", "Si", "Si", "Si", "Si", "Fe", "Fe", "Fe", "Fe", "Fe", "Fe", "Si", "Si", "Si", "Si", "Si", "Si"], "cartesian_positions_angstrom": [[-5.955, 3.706, -17.199], [-0.61, 6.538, -17.136], [-3.297, 6.538, -17.135], [-3.262, 3.708, -17.119], [-0.648, 3.707, -17.119], [-5.955, 6.539, -17.105], [-7.297, 2.328, -15.909], [-4.613, 5.087, -15.909], [-7.297, 5.086, -15.912], [-4.612, 2.328, -15.908], [-1.952, 5.18, -15.736], [-1.952, 2.237, -15.74], [-3.224, 3.708, -14.804], [-0.685, 3.706, -14.804], [-5.954, 3.709, -14.125], [-0.34, 6.535, -14.105], [-3.564, 6.536, -14.104], [-1.995, 1.506, -10.141], [-6.0, 1.498, -10.165], [0.004, 0.394, -9.511], [-4.0, 0.397, -9.512], [-5.999, 2.801, -8.064], [-1.998, 2.808, -8.053], [-4.0, 4.23, -8.002], [0.007, 4.228, -8.0], [-6.004, 1.415, -6.004], [-2.001, 1.415, -6.004], [-4.002, 0.0, -6.004], [0.0, 0.0, -6.004], [-4.002, 4.245, -4.002], [0.0, 4.245, -4.002], [-2.001, 2.83, -4.002], [-6.004, 2.83, -4.002], [-2.001, 1.415, -2.001], [-6.004, 1.415, -2.001], [0.0, 0.0, -2.001], [-4.002, 0.0, -2.001], [0.0, 4.245, 0.0], [-4.002, 4.245, 0.0], [-6.004, 2.83, 0.0], [-2.001, 2.83, 0.0], [-6.004, 1.415, 2.001], [-2.001, 1.415, 2.001], [-4.002, 0.0, 2.001], [0.0, 0.0, 2.001], [-4.002, 4.245, 4.002], [0.0, 4.245, 4.002], [-2.001, 2.83, 4.002], [-6.004, 2.83, 4.002], [-2.001, 1.415, 6.004], [-6.004, 1.415, 6.004], [0.0, 0.0, 6.004], [-4.002, 0.0, 6.004], [-4.006, 4.225, 8.001], [-0.009, 4.226, 8.002], [-6.012, 2.808, 8.056], [-2.009, 2.802, 8.061], [-4.011, 0.391, 9.511], [-8.014, 0.386, 9.521], [-2.009, 1.495, 10.156], [-6.012, 1.504, 10.147], [-4.952, 5.877, 13.994], [-0.147, 5.872, 14.037], [-2.497, 3.05, 14.062], [-5.232, 3.043, 14.745], [-6.535, 1.558, 15.657], [-6.536, 4.534, 15.66], [-3.883, 4.426, 15.802], [-3.882, 1.666, 15.802], [-1.231, 1.637, 15.813], [-1.232, 4.455, 15.819], [-7.852, 3.045, 16.894], [-2.54, 5.877, 16.994], [-5.258, 3.049, 17.003], [-5.233, 5.878, 17.01], [-7.882, 5.879, 17.021], [-2.535, 3.046, 17.083], [-5.229, 5.869, 19.344], [-2.553, 5.869, 19.337], [-7.879, 5.869, 19.347], [-5.231, 3.038, 19.343], [-2.551, 3.038, 19.374], [-7.877, 3.037, 19.295], [-3.888, 4.456, 20.713], [-1.212, 4.454, 20.709], [-6.554, 4.451, 20.711], [-3.888, 1.623, 20.713], [-1.212, 1.625, 20.71], [-6.554, 1.628, 20.712], [-5.222, 5.871, 22.056], [-2.547, 5.871, 22.05], [-7.886, 5.871, 22.057], [-5.22, 3.041, 22.057], [-2.548, 3.041, 22.054], [-7.886, 3.041, 22.053], [-5.222, 5.862, 24.376], [-2.555, 5.862, 24.373], [-7.891, 5.861, 24.38], [-5.224, 3.032, 24.377], [-2.554, 3.032, 24.376], [-7.891, 3.032, 24.377], [-3.888, 4.446, 25.727], [-1.223, 4.449, 25.727], [-6.553, 4.449, 25.727], [-3.888, 1.619, 25.727], [-1.223, 1.615, 25.726], [-6.553, 1.615, 25.726], [-5.213, 5.864, 27.09], [-2.563, 5.865, 27.089], [-7.89, 5.864, 27.104], [-5.213, 3.033, 27.092], [-2.562, 3.034, 27.093], [-7.89, 3.033, 27.063]]}, "structure_relaxed_in_r2scan": {"lattice_angstrom": [[0.0, 5.66, 0.0], [-8.005, 0.0, 0.0], [-1.927, -0.651, 46.642]], "species": ["Si", "Si", "Si", "Si", "Si", "Si", "Fe", "Fe", "Fe", "Fe", "Fe", "Fe", "Be", "Be", "Te", "Te", "Te", "Te", "Te", "Be", "Be", "Be", "Be", "Te", "Te", "Te", "Te", "Be", "Be", "Te", "Te", "Be", "Be", "Te", "Te", "Be", "Be", "Te", "Te", "Be", "Be", "Te", "Te", "Be", "Be", "Te", "Te", "Be", "Be", "Te", "Te", "Be", "Be", "Te", "Te", "Be", "Be", "Be", "Be", "Te", "Te", "Te", "Te", "Te", "Be", "Fe", "Fe", "Fe", "Fe", "Fe", "Fe", "Si", "Si", "Si", "Si", "Si", "Si", "Si", "Si", "Si", "Si", "Si", "Si", "Fe", "Fe", "Fe", "Fe", "Fe", "Fe", "Si", "Si", "Si", "Si", "Si", "Si", "Si", "Si", "Si", "Si", "Si", "Si", "Fe", "Fe", "Fe", "Fe", "Fe", "Fe", "Si", "Si", "Si", "Si", "Si", "Si"], "cartesian_positions_angstrom": [[-5.957, 3.688, -17.209], [-0.607, 6.522, -17.166], [-3.304, 6.522, -17.166], [-3.261, 3.688, -17.132], [-0.648, 3.689, -17.132], [-5.959, 6.522, -17.13], [-7.304, 2.31, -15.901], [-4.612, 5.069, -15.908], [-7.304, 5.07, -15.907], [-4.612, 2.311, -15.902], [-1.956, 5.183, -15.76], [-1.956, 2.196, -15.755], [-3.226, 3.691, -14.799], [-0.685, 3.691, -14.8], [-5.959, 3.699, -14.145], [-0.338, 6.516, -14.094], [-3.576, 6.516, -14.1], [-2.005, 1.504, -10.138], [-6.009, 1.493, -10.153], [-0.005, 0.374, -9.526], [-4.007, 0.376, -9.529], [-6.006, 2.799, -8.059], [-2.004, 2.803, -8.049], [-4.006, 4.224, -7.999], [-0.002, 4.222, -7.997], [-6.004, 1.415, -6.004], [-2.001, 1.415, -6.004], [-4.002, 0.0, -6.004], [0.0, 0.0, -6.004], [-4.002, 4.245, -4.002], [0.0, 4.245, -4.002], [-2.001, 2.83, -4.002], [-6.004, 2.83, -4.002], [-2.001, 1.415, -2.001], [-6.004, 1.415, -2.001], [0.0, 0.0, -2.001], [-4.002, 0.0, -2.001], [0.0, 4.245, 0.0], [-4.002, 4.245, 0.0], [-6.004, 2.83, 0.0], [-2.001, 2.83, 0.0], [-6.004, 1.415, 2.001], [-2.001, 1.415, 2.001], [-4.002, 0.0, 2.001], [0.0, 0.0, 2.001], [-4.002, 4.245, 4.002], [0.0, 4.245, 4.002], [-2.001, 2.83, 4.002], [-6.004, 2.83, 4.002], [-2.001, 1.415, 6.004], [-6.004, 1.415, 6.004], [0.0, 0.0, 6.004], [-4.002, 0.0, 6.004], [-4.001, 4.223, 7.995], [0.002, 4.223, 7.996], [-6.003, 2.804, 8.054], [-2.001, 2.801, 8.057], [-4.003, 0.374, 9.528], [-7.999, 0.367, 9.537], [-1.998, 1.49, 10.137], [-6.001, 1.506, 10.141], [-4.96, 5.851, 13.979], [-0.162, 5.855, 14.006], [-2.507, 3.041, 14.032], [-5.232, 3.032, 14.673], [-6.53, 1.527, 15.627], [-6.53, 4.532, 15.634], [-3.877, 4.409, 15.769], [-3.878, 1.654, 15.758], [-1.233, 1.631, 15.77], [-1.233, 4.433, 15.78], [-7.847, 3.028, 16.881], [-2.528, 5.865, 16.97], [-5.268, 3.028, 16.954], [-5.231, 5.863, 16.995], [-7.882, 5.864, 16.999], [-2.543, 3.026, 17.068], [-5.215, 5.868, 19.346], [-2.547, 5.868, 19.336], [-7.881, 5.868, 19.345], [-5.226, 3.034, 19.331], [-2.547, 3.035, 19.377], [-7.87, 3.034, 19.296], [-3.883, 4.452, 20.719], [-1.209, 4.451, 20.713], [-6.549, 4.45, 20.711], [-3.883, 1.621, 20.722], [-1.208, 1.622, 20.717], [-6.549, 1.622, 20.715], [-5.218, 5.866, 22.073], [-2.544, 5.866, 22.069], [-7.881, 5.866, 22.073], [-5.216, 3.038, 22.072], [-2.544, 3.038, 22.075], [-7.883, 3.038, 22.067], [-5.213, 5.87, 24.404], [-2.547, 5.87, 24.403], [-7.882, 5.87, 24.407], [-5.216, 3.042, 24.405], [-2.544, 3.042, 24.407], [-7.883, 3.042, 24.402], [-3.88, 4.456, 25.767], [-1.214, 4.458, 25.766], [-6.547, 4.457, 25.765], [-3.88, 1.627, 25.764], [-1.214, 1.625, 25.763], [-6.547, 1.625, 25.763], [-5.21, 5.873, 27.126], [-2.55, 5.873, 27.127], [-7.882, 5.873, 27.145], [-5.206, 3.04, 27.139], [-2.553, 3.04, 27.14], [-7.882, 3.04, 27.111]]}}, {"contact_face": "(101)", "contact_strains_percent": [-0.6, -1.8], "area_angstrom2": 45.3, "formula": "Be27Fe18Si30Te29", "electron_barrier_eV": 1.37, "hole_barrier_eV": 1.04, "interface_energy_J_per_m2": 2.06, "k_mesh": [6, 4, 1], "largest_force_eV_per_angstrom": 0.054, "relaxation_settled": true, "thickest_mixed_layer_angstrom": 0.0, "contact_atoms": 48, "contact_atoms_over_3.6_angstrom_from_the_semiconductors": 28, "structure_from_the_learned_potential": {"lattice_angstrom": [[0.0, 5.66, 0.0], [-8.005, 0.0, 0.0], [-1.188, 2.446, 42.813]], "species": ["Si", "Si", "Si", "Fe", "Fe", "Fe", "Si", "Si", "Si", "Si", "Si", "Si", "Fe", "Fe", "Fe", "Be", "Te", "Te", "Te", "Te", "Te", "Be", "Be", "Be", "Be", "Te", "Te", "Te", "Te", "Be", "Be", "Te", "Te", "Be", "Be", "Te", "Te", "Be", "Be", "Te", "Te", "Be", "Be", "Te", "Te", "Be", "Be", "Te", "Te", "Be", "Be", "Te", "Te", "Be", "Be", "Te", "Te", "Be", "Be", "Be", "Be", "Te", "Te", "Be", "Be", "Te", "Te", "Be", "Te", "Te", "Be", "Fe", "Fe", "Fe", "Si", "Si", "Si", "Si", "Si", "Si", "Fe", "Fe", "Fe", "Si", "Si", "Si", "Si", "Si", "Si", "Fe", "Fe", "Fe", "Si", "Si", "Si", "Si", "Si", "Si", "Fe", "Fe", "Fe", "Si", "Si", "Si"], "cartesian_positions_angstrom": [[-1.491, 0.184, -18.326], [-4.149, 0.192, -18.313], [-6.837, 0.191, -18.314], [-0.15, 4.058, -17.785], [-2.833, 4.057, -17.786], [-5.493, 4.103, -17.719], [-4.164, 2.214, -17.22], [-6.818, 2.214, -17.223], [-1.492, 2.211, -17.195], [-1.493, 4.647, -15.87], [-6.795, 4.51, -15.799], [-4.197, 4.51, -15.794], [-0.17, 2.783, -15.493], [-2.809, 2.788, -15.487], [-5.492, 2.6, -15.47], [-1.494, 1.02, -15.105], [-7.071, 0.955, -14.221], [-3.912, 0.958, -14.213], [-1.479, 3.586, -13.428], [-6.008, 1.51, -10.152], [-2.006, 1.494, -10.144], [-0.0, 0.387, -9.523], [-4.015, 0.389, -9.519], [-2.003, 2.804, -8.058], [-6.006, 2.803, -8.058], [-0.002, 4.228, -8.002], [-4.005, 4.228, -8.001], [-6.004, 1.415, -6.004], [-2.001, 1.415, -6.004], [-4.002, 0.0, -6.004], [0.0, 0.0, -6.004], [-4.002, 4.245, -4.002], [0.0, 4.245, -4.002], [-2.001, 2.83, -4.002], [-6.004, 2.83, -4.002], [-2.001, 1.415, -2.001], [-6.004, 1.415, -2.001], [0.0, 0.0, -2.001], [-4.002, 0.0, -2.001], [0.0, 4.245, 0.0], [-4.002, 4.245, 0.0], [-6.004, 2.83, 0.0], [-2.001, 2.83, 0.0], [-6.004, 1.415, 2.001], [-2.001, 1.415, 2.001], [-4.002, 0.0, 2.001], [0.0, 0.0, 2.001], [-4.002, 4.245, 4.002], [0.0, 4.245, 4.002], [-2.001, 2.83, 4.002], [-6.004, 2.83, 4.002], [-2.001, 1.415, 6.004], [-6.004, 1.415, 6.004], [0.0, 0.0, 6.004], [-4.002, 0.0, 6.004], [-4.003, 4.235, 7.992], [-8.005, 4.242, 8.0], [-2.004, 2.828, 8.003], [-6.004, 2.828, 8.003], [-4.006, 5.625, 9.99], [-0.003, 5.669, 9.986], [-2.013, 1.397, 10.017], [-5.996, 1.398, 10.017], [-2.122, 2.919, 11.906], [-5.887, 2.917, 11.908], [-0.001, 4.179, 11.958], [-4.005, 4.393, 12.052], [-0.011, 5.335, 14.024], [-5.661, 1.876, 14.286], [-2.36, 1.881, 14.289], [-0.008, 1.867, 15.272], [-4.011, 0.266, 15.565], [-1.337, 0.141, 15.66], [-6.681, 0.138, 15.66], [-2.693, 4.066, 15.887], [-5.325, 4.062, 15.887], [-0.009, 3.958, 15.955], [-0.007, 0.669, 17.366], [-2.708, 0.652, 17.37], [-5.312, 0.652, 17.371], [-4.012, 4.432, 17.848], [-1.359, 4.466, 17.913], [-6.663, 4.468, 17.917], [-0.006, 2.698, 18.454], [-5.349, 2.674, 18.45], [-2.671, 2.674, 18.451], [-0.009, 5.082, 19.696], [-2.682, 5.08, 19.692], [-5.339, 5.08, 19.695], [-1.346, 3.274, 20.303], [-4.012, 3.281, 20.289], [-6.676, 3.273, 20.308], [-0.007, 1.448, 20.839], [-2.677, 1.445, 20.836], [-5.344, 1.446, 20.836], [-0.008, 3.868, 22.11], [-2.678, 3.866, 22.109], [-5.347, 3.869, 22.112], [-1.342, 2.04, 22.646], [-4.016, 2.041, 22.642], [-6.68, 2.037, 22.66], [-0.003, 0.23, 23.259], [-2.677, 0.229, 23.251], [-5.35, 0.23, 23.259]]}, "structure_relaxed_in_r2scan": {"lattice_angstrom": [[0.0, 5.66, 0.0], [-8.005, 0.0, 0.0], [-1.187, 2.483, 42.861]], "species": ["Si", "Si", "Si", "Fe", "Fe", "Fe", "Si", "Si", "Si", "Si", "Si", "Si", "Fe", "Fe", "Fe", "Be", "Te", "Te", "Te", "Te", "Te", "Be", "Be", "Be", "Be", "Te", "Te", "Te", "Te", "Be", "Be", "Te", "Te", "Be", "Be", "Te", "Te", "Be", "Be", "Te", "Te", "Be", "Be", "Te", "Te", "Be", "Be", "Te", "Te", "Be", "Be", "Te", "Te", "Be", "Be", "Te", "Te", "Be", "Be", "Be", "Be", "Te", "Te", "Be", "Be", "Te", "Te", "Be", "Te", "Te", "Be", "Fe", "Fe", "Fe", "Si", "Si", "Si", "Si", "Si", "Si", "Fe", "Fe", "Fe", "Si", "Si", "Si", "Si", "Si", "Si", "Fe", "Fe", "Fe", "Si", "Si", "Si", "Si", "Si", "Si", "Fe", "Fe", "Fe", "Si", "Si", "Si"], "cartesian_positions_angstrom": [[-1.491, 0.202, -18.352], [-4.145, 0.202, -18.327], [-6.84, 0.203, -18.332], [-0.149, 4.054, -17.838], [-2.832, 4.051, -17.839], [-5.492, 4.088, -17.767], [-4.15, 2.228, -17.217], [-6.833, 2.225, -17.218], [-1.493, 2.223, -17.198], [-1.49, 4.692, -15.933], [-6.81, 4.547, -15.864], [-4.174, 4.549, -15.86], [-0.176, 2.842, -15.479], [-2.803, 2.845, -15.471], [-5.49, 2.659, -15.46], [-1.492, 1.048, -15.153], [-7.093, 1.003, -14.242], [-3.895, 1.009, -14.229], [-1.474, 3.778, -13.407], [-6.005, 1.491, -10.141], [-2.009, 1.468, -10.124], [0.001, 0.355, -9.534], [-4.013, 0.355, -9.52], [-2.003, 2.793, -8.054], [-6.006, 2.793, -8.053], [-0.0, 4.212, -7.996], [-4.007, 4.209, -7.99], [-6.004, 1.415, -6.004], [-2.001, 1.415, -6.004], [-4.002, 0.0, -6.004], [0.0, 0.0, -6.004], [-4.002, 4.245, -4.002], [0.0, 4.245, -4.002], [-2.001, 2.83, -4.002], [-6.004, 2.83, -4.002], [-2.001, 1.415, -2.001], [-6.004, 1.415, -2.001], [0.0, 0.0, -2.001], [-4.002, 0.0, -2.001], [0.0, 4.245, 0.0], [-4.002, 4.245, 0.0], [-6.004, 2.83, 0.0], [-2.001, 2.83, 0.0], [-6.004, 1.415, 2.001], [-2.001, 1.415, 2.001], [-4.002, 0.0, 2.001], [0.0, 0.0, 2.001], [-4.002, 4.245, 4.002], [0.0, 4.245, 4.002], [-2.001, 2.83, 4.002], [-6.004, 2.83, 4.002], [-2.001, 1.415, 6.004], [-6.004, 1.415, 6.004], [0.0, 0.0, 6.004], [-4.002, 0.0, 6.004], [-4.005, 4.238, 7.994], [-8.007, 4.249, 8.002], [-2.004, 2.829, 8.009], [-6.006, 2.828, 8.01], [-4.006, 5.636, 9.993], [-0.004, 5.678, 9.987], [-2.019, 1.408, 10.02], [-5.993, 1.408, 10.021], [-2.125, 2.922, 11.923], [-5.889, 2.924, 11.924], [-0.005, 4.182, 11.945], [-4.006, 4.399, 12.058], [-0.008, 5.295, 14.021], [-5.672, 1.84, 14.288], [-2.349, 1.839, 14.288], [-0.005, 1.82, 15.338], [-4.009, 0.25, 15.523], [-1.336, 0.112, 15.64], [-6.681, 0.11, 15.641], [-2.687, 4.034, 15.893], [-5.332, 4.032, 15.894], [-0.006, 3.931, 15.919], [-0.006, 0.643, 17.369], [-2.693, 0.651, 17.346], [-5.327, 0.65, 17.348], [-4.01, 4.447, 17.828], [-1.352, 4.443, 17.896], [-6.667, 4.443, 17.9], [-0.006, 2.669, 18.457], [-5.35, 2.669, 18.443], [-2.671, 2.67, 18.439], [-0.007, 5.094, 19.69], [-2.678, 5.099, 19.674], [-5.343, 5.098, 19.679], [-1.345, 3.292, 20.3], [-4.01, 3.286, 20.277], [-6.676, 3.29, 20.309], [-0.006, 1.46, 20.841], [-2.677, 1.458, 20.836], [-5.345, 1.457, 20.842], [-0.009, 3.896, 22.118], [-2.68, 3.892, 22.112], [-5.342, 3.897, 22.113], [-1.34, 2.066, 22.654], [-4.015, 2.074, 22.656], [-6.679, 2.066, 22.676], [-0.004, 0.246, 23.274], [-2.68, 0.249, 23.255], [-5.346, 0.248, 23.268]]}}, {"contact_face": "(001)", "contact_strains_percent": [5.5, -0.6], "area_angstrom2": 90.6, "formula": "Be53Fe36Si56Te53", "electron_barrier_eV": 2.17, "hole_barrier_eV": 0.23, "interface_energy_J_per_m2": 1.77, "depth_of_the_deepest_atom_whose_bonding_differs_from_the_bulks_angstrom": 3.9, "k_mesh": [4, 2, 1], "largest_force_eV_per_angstrom": 0.11, "relaxation_settled": true, "thickest_mixed_layer_angstrom": 0.4, "contact_atoms": 92, "contact_atoms_over_3.6_angstrom_from_the_semiconductors": 50, "structure_from_the_learned_potential": {"lattice_angstrom": [[8.005, 0.0, 0.0], [0.0, 11.32, 0.0], [-3.852, 5.283, 39.566]], "species": ["Si", "Si", "Si", "Si", "Si", "Si", "Si", "Si", "Si", "Si", "Si", "Si", "Fe", "Fe", "Fe", "Fe", "Fe", "Fe", "Fe", "Fe", "Fe", "Fe", "Fe", "Fe", "Be", "Be", "Be", "Be", "Be", "Te", "Te", "Te", "Te", "Te", "Te", "Te", "Te", "Te", "Be", "Be", "Be", "Te", "Be", "Be", "Be", "Be", "Te", "Te", "Te", "Te", "Te", "Te", "Te", "Be", "Be", "Be", "Be", "Te", "Te", "Te", "Te", "Be", "Be", "Be", "Be", "Te", "Te", "Te", "Te", "Be", "Be", "Be", "Be", "Te", "Te", "Te", "Te", "Be", "Be", "Be", "Be", "Te", "Te", "Te", "Te", "Be", "Be", "Be", "Be", "Te", "Te", "Te", "Te", "Be", "Be", "Be", "Be", "Te", "Te", "Te", "Te", "Be", "Be", "Be", "Be", "Te", "Te", "Te", "Te", "Be", "Be", "Be", "Be", "Be", "Be", "Be", "Be", "Te", "Te", "Te", "Te", "Te", "Te", "Be", "Be", "Te", "Te", "Si", "Si", "Si", "Si", "Si", "Si", "Be", "Be", "Si", "Si", "Be", "Fe", "Fe", "Fe", "Fe", "Fe", "Fe", "Fe", "Fe", "Fe", "Fe", "Fe", "Fe", "Si", "Si", "Si", "Si", "Si", "Si", "Si", "Si", "Si", "Si", "Si", "Si", "Si", "Si", "Si", "Si", "Si", "Si", "Si", "Si", "Si", "Si", "Si", "Si", "Fe", "Fe", "Fe", "Fe", "Fe", "Fe", "Fe", "Fe", "Fe", "Fe", "Fe", "Fe", "Si", "Si", "Si", "Si", "Si", "Si", "Si", "Si", "Si", "Si", "Si", "Si"], "cartesian_positions_angstrom": [[8.008, 6.624, -15.299], [0.002, 2.684, -15.269], [4.005, 6.63, -15.254], [4.003, 2.742, -15.245], [5.976, 4.664, -15.236], [2.033, 4.664, -15.237], [4.003, 10.363, -15.163], [0.002, 10.326, -15.152], [6.008, 8.491, -15.14], [2.001, 8.49, -15.14], [6.003, 0.864, -15.13], [2.004, 0.863, -15.131], [8.007, 4.648, -14.187], [4.005, 4.7, -14.098], [6.009, 6.579, -14.038], [2.0, 6.577, -14.036], [6.006, 2.76, -13.981], [2.002, 2.76, -13.981], [4.005, 8.477, -13.89], [8.006, 8.44, -13.852], [4.003, 0.909, -13.834], [0.001, 0.881, -13.837], [2.0, 10.341, -13.76], [6.009, 10.341, -13.76], [4.004, 6.552, -12.87], [5.998, 1.049, -12.544], [2.01, 1.048, -12.544], [5.859, 8.17, -12.475], [2.152, 8.17, -12.474], [8.007, 6.328, -12.419], [0.002, 2.974, -12.326], [4.005, 3.067, -12.288], [4.006, 10.285, -12.131], [8.008, 10.269, -12.119], [2.15, 7.342, -10.077], [5.863, 7.343, -10.076], [2.003, 1.22, -9.963], [6.008, 1.219, -9.964], [0.003, 6.291, -9.856], [0.003, 11.243, -9.722], [4.005, 11.255, -9.728], [0.002, 4.354, -8.155], [5.949, 2.95, -7.998], [2.055, 2.949, -7.996], [2.026, 8.489, -7.985], [5.984, 8.489, -7.985], [4.003, 4.329, -8.105], [8.008, 9.816, -7.878], [4.005, 9.85, -7.864], [6.004, 7.075, -6.004], [6.004, 1.415, -6.004], [2.001, 7.075, -6.004], [2.001, 1.415, -6.004], [0.0, 0.0, -6.004], [0.0, 5.66, -6.004], [4.002, 0.0, -6.004], [4.002, 5.66, -6.004], [0.0, 9.905, -4.002], [0.0, 4.245, -4.002], [4.002, 9.905, -4.002], [4.002, 4.245, -4.002], [2.001, 2.83, -4.002], [2.001, 8.49, -4.002], [6.004, 2.83, -4.002], [6.004, 8.49, -4.002], [2.001, 1.415, -2.001], [2.001, 7.075, -2.001], [6.004, 1.415, -2.001], [6.004, 7.075, -2.001], [4.002, 5.66, -2.001], [4.002, 0.0, -2.001], [0.0, 5.66, -2.001], [0.0, 0.0, -2.001], [4.002, 4.245, 0.0], [4.002, 9.905, 0.0], [0.0, 4.245, 0.0], [0.0, 9.905, 0.0], [6.004, 8.49, 0.0], [6.004, 2.83, 0.0], [2.001, 8.49, 0.0], [2.001, 2.83, 0.0], [6.004, 7.075, 2.001], [6.004, 1.415, 2.001], [2.001, 7.075, 2.001], [2.001, 1.415, 2.001], [0.0, 0.0, 2.001], [0.0, 5.66, 2.001], [4.002, 0.0, 2.001], [4.002, 5.66, 2.001], [0.0, 9.905, 4.002], [0.0, 4.245, 4.002], [4.002, 9.905, 4.002], [4.002, 4.245, 4.002], [2.001, 2.83, 4.002], [2.001, 8.49, 4.002], [6.004, 2.83, 4.002], [6.004, 8.49, 4.002], [2.001, 1.415, 6.004], [2.001, 7.075, 6.004], [6.004, 1.415, 6.004], [6.004, 7.075, 6.004], [4.002, 5.66, 6.004], [4.002, 0.0, 6.004], [0.0, 5.66, 6.004], [0.0, 0.0, 6.004], [4.005, 9.88, 7.999], [0.003, 9.881, 8.0], [3.997, 4.274, 8.012], [7.998, 4.274, 8.012], [1.988, 2.859, 7.983], [5.99, 2.857, 7.985], [6.012, 8.448, 8.055], [2.009, 8.45, 8.057], [4.04, 5.881, 9.924], [0.032, 5.882, 9.926], [3.931, 11.293, 9.977], [7.935, 11.293, 9.979], [1.955, 1.366, 9.945], [5.957, 1.365, 9.951], [6.04, 7.219, 10.125], [2.038, 7.213, 10.128], [4.077, 4.162, 11.74], [0.08, 4.162, 11.741], [2.076, 2.772, 11.895], [6.079, 2.777, 11.898], [3.823, 10.233, 12.214], [7.831, 10.234, 12.216], [2.126, 2.358, 14.102], [6.128, 2.374, 14.108], [4.133, 4.424, 14.288], [0.121, 4.424, 14.289], [4.161, 0.362, 14.324], [0.164, 0.363, 14.325], [2.244, 9.964, 14.359], [6.25, 9.962, 14.356], [4.166, 8.15, 14.45], [0.157, 8.148, 14.453], [2.146, 6.214, 14.55], [4.128, 2.4, 15.528], [0.143, 2.4, 15.53], [2.133, 4.253, 15.592], [2.161, 8.116, 15.649], [2.146, 0.541, 15.648], [6.148, 0.542, 15.648], [6.136, 4.252, 15.624], [6.164, 8.113, 15.661], [4.107, 6.193, 15.68], [0.192, 6.193, 15.68], [4.166, 9.987, 15.843], [0.185, 9.987, 15.844], [6.152, 6.178, 16.873], [6.143, 2.432, 16.915], [2.14, 2.422, 16.924], [0.13, 4.278, 16.931], [4.146, 4.276, 16.929], [2.149, 6.175, 16.942], [6.176, 9.963, 16.988], [4.151, 0.603, 16.992], [0.144, 0.603, 16.992], [2.175, 9.981, 17.006], [4.174, 8.049, 17.014], [0.146, 8.049, 17.015], [2.15, 2.426, 19.284], [6.155, 2.424, 19.28], [4.151, 4.287, 19.274], [2.153, 6.171, 19.284], [0.15, 4.287, 19.278], [6.156, 6.171, 19.249], [4.159, 8.055, 19.322], [2.158, 9.963, 19.319], [0.154, 8.056, 19.322], [6.16, 9.963, 19.311], [4.154, 0.555, 19.314], [0.152, 0.559, 19.315], [2.153, 4.3, 20.655], [6.156, 4.302, 20.647], [4.156, 6.16, 20.643], [2.155, 8.052, 20.668], [0.153, 6.166, 20.648], [6.159, 8.05, 20.662], [4.159, 9.96, 20.661], [2.154, 0.551, 20.661], [0.155, 9.963, 20.651], [6.159, 0.55, 20.657], [4.154, 2.439, 20.663], [0.152, 2.438, 20.673], [2.155, 2.45, 22.052], [6.153, 2.452, 22.049], [4.155, 4.307, 22.047], [2.154, 6.16, 22.05], [0.151, 4.314, 22.042], [6.158, 6.159, 22.047], [4.159, 8.035, 21.996], [2.15, 9.961, 22.013], [0.153, 8.046, 22.005], [6.164, 9.959, 22.011], [4.156, 0.561, 21.984], [0.152, 0.557, 22.005]]}, "structure_relaxed_in_r2scan": {"lattice_angstrom": [[8.005, 0.0, 0.0], [0.0, 11.32, 0.0], [-3.855, 5.29, 39.624]], "species": ["Si", "Si", "Si", "Si", "Si", "Si", "Si", "Si", "Si", "Si", "Si", "Si", "Fe", "Fe", "Fe", "Fe", "Fe", "Fe", "Fe", "Fe", "Fe", "Fe", "Fe", "Fe", "Be", "Be", "Be", "Be", "Be", "Te", "Te", "Te", "Te", "Te", "Te", "Te", "Te", "Te", "Be", "Be", "Be", "Te", "Be", "Be", "Be", "Be", "Te", "Te", "Te", "Te", "Te", "Te", "Te", "Be", "Be", "Be", "Be", "Te", "Te", "Te", "Te", "Be", "Be", "Be", "Be", "Te", "Te", "Te", "Te", "Be", "Be", "Be", "Be", "Te", "Te", "Te", "Te", "Be", "Be", "Be", "Be", "Te", "Te", "Te", "Te", "Be", "Be", "Be", "Be", "Te", "Te", "Te", "Te", "Be", "Be", "Be", "Be", "Te", "Te", "Te", "Te", "Be", "Be", "Be", "Be", "Te", "Te", "Te", "Te", "Be", "Be", "Be", "Be", "Be", "Be", "Be", "Be", "Te", "Te", "Te", "Te", "Te", "Te", "Be", "Be", "Te", "Te", "Si", "Si", "Si", "Si", "Si", "Si", "Be", "Be", "Si", "Si", "Be", "Fe", "Fe", "Fe", "Fe", "Fe", "Fe", "Fe", "Fe", "Fe", "Fe", "Fe", "Fe", "Si", "Si", "Si", "Si", "Si", "Si", "Si", "Si", "Si", "Si", "Si", "Si", "Si", "Si", "Si", "Si", "Si", "Si", "Si", "Si", "Si", "Si", "Si", "Si", "Fe", "Fe", "Fe", "Fe", "Fe", "Fe", "Fe", "Fe", "Fe", "Fe", "Fe", "Fe", "Si", "Si", "Si", "Si", "Si", "Si", "Si", "Si", "Si", "Si", "Si", "Si"], "cartesian_positions_angstrom": [[8.008, 6.621, -15.304], [0.004, 2.695, -15.293], [4.005, 6.634, -15.243], [4.005, 2.75, -15.26], [5.982, 4.66, -15.25], [2.028, 4.66, -15.251], [4.005, 10.353, -15.182], [0.004, 10.326, -15.17], [6.013, 8.465, -15.147], [1.997, 8.466, -15.148], [6.002, 0.868, -15.137], [2.008, 0.868, -15.139], [8.008, 4.643, -14.171], [4.005, 4.692, -14.1], [6.01, 6.556, -14.025], [2.001, 6.556, -14.025], [6.015, 2.772, -13.979], [1.996, 2.772, -13.98], [4.005, 8.475, -13.898], [8.008, 8.434, -13.868], [4.005, 0.914, -13.847], [0.003, 0.889, -13.864], [2.009, 10.335, -13.797], [6.002, 10.335, -13.796], [4.005, 6.543, -12.863], [6.0, 1.038, -12.575], [2.01, 1.038, -12.576], [5.841, 8.153, -12.48], [2.17, 8.152, -12.48], [8.008, 6.328, -12.409], [0.003, 2.969, -12.321], [4.005, 3.067, -12.293], [4.005, 10.279, -12.128], [8.008, 10.27, -12.142], [2.154, 7.326, -10.068], [5.857, 7.327, -10.069], [2.004, 1.231, -9.96], [6.006, 1.231, -9.96], [0.003, 6.244, -9.836], [0.002, 11.245, -9.725], [4.005, 11.26, -9.715], [0.0, 4.342, -8.15], [5.951, 2.943, -7.964], [2.054, 2.943, -7.964], [2.023, 8.492, -7.967], [5.985, 8.492, -7.967], [4.003, 4.322, -8.1], [8.006, 9.817, -7.884], [4.004, 9.85, -7.865], [6.004, 7.075, -6.004], [6.004, 1.415, -6.004], [2.001, 7.075, -6.004], [2.001, 1.415, -6.004], [0.0, 0.0, -6.004], [0.0, 5.66, -6.004], [4.002, 0.0, -6.004], [4.002, 5.66, -6.004], [0.0, 9.905, -4.002], [0.0, 4.245, -4.002], [4.002, 9.905, -4.002], [4.002, 4.245, -4.002], [2.001, 2.83, -4.002], [2.001, 8.49, -4.002], [6.004, 2.83, -4.002], [6.004, 8.49, -4.002], [2.001, 1.415, -2.001], [2.001, 7.075, -2.001], [6.004, 1.415, -2.001], [6.004, 7.075, -2.001], [4.002, 5.66, -2.001], [4.002, 0.0, -2.001], [0.0, 5.66, -2.001], [0.0, 0.0, -2.001], [4.002, 4.245, 0.0], [4.002, 9.905, 0.0], [0.0, 4.245, 0.0], [0.0, 9.905, 0.0], [6.004, 8.49, 0.0], [6.004, 2.83, 0.0], [2.001, 8.49, 0.0], [2.001, 2.83, 0.0], [6.004, 7.075, 2.001], [6.004, 1.415, 2.001], [2.001, 7.075, 2.001], [2.001, 1.415, 2.001], [0.0, 0.0, 2.001], [0.0, 5.66, 2.001], [4.002, 0.0, 2.001], [4.002, 5.66, 2.001], [0.0, 9.905, 4.002], [0.0, 4.245, 4.002], [4.002, 9.905, 4.002], [4.002, 4.245, 4.002], [2.001, 2.83, 4.002], [2.001, 8.49, 4.002], [6.004, 2.83, 4.002], [6.004, 8.49, 4.002], [2.001, 1.415, 6.004], [2.001, 7.075, 6.004], [6.004, 1.415, 6.004], [6.004, 7.075, 6.004], [4.002, 5.66, 6.004], [4.002, 0.0, 6.004], [0.0, 5.66, 6.004], [0.0, 0.0, 6.004], [4.006, 9.872, 7.989], [0.004, 9.871, 7.989], [4.0, 4.268, 8.021], [8.001, 4.268, 8.022], [1.993, 2.852, 7.982], [5.995, 2.851, 7.982], [6.012, 8.448, 8.044], [2.01, 8.451, 8.046], [4.039, 5.9, 9.895], [0.028, 5.9, 9.896], [3.958, 11.29, 9.936], [7.962, 11.289, 9.936], [1.973, 1.344, 9.952], [5.976, 1.343, 9.953], [6.036, 7.23, 10.128], [2.034, 7.223, 10.133], [4.083, 4.173, 11.73], [0.078, 4.175, 11.732], [2.08, 2.764, 11.887], [6.084, 2.763, 11.887], [3.805, 10.193, 12.215], [7.816, 10.191, 12.214], [2.128, 2.346, 14.087], [6.13, 2.35, 14.088], [4.153, 4.405, 14.278], [0.124, 4.406, 14.28], [4.152, 0.38, 14.306], [0.154, 0.38, 14.306], [2.198, 9.97, 14.384], [6.202, 9.963, 14.373], [4.176, 8.159, 14.407], [0.173, 8.158, 14.408], [2.15, 6.217, 14.508], [4.136, 2.39, 15.511], [0.143, 2.39, 15.512], [2.142, 4.264, 15.569], [2.163, 8.113, 15.644], [2.146, 0.535, 15.634], [6.148, 0.532, 15.63], [6.144, 4.244, 15.593], [6.166, 8.118, 15.643], [4.101, 6.204, 15.648], [0.203, 6.206, 15.649], [4.159, 9.982, 15.804], [0.167, 9.982, 15.804], [6.155, 6.178, 16.852], [6.147, 2.424, 16.91], [2.144, 2.421, 16.912], [0.136, 4.284, 16.919], [4.15, 4.283, 16.918], [2.154, 6.179, 16.922], [6.166, 9.948, 16.976], [4.146, 0.588, 16.982], [0.143, 0.588, 16.983], [2.164, 9.97, 16.986], [4.165, 8.054, 16.999], [0.146, 8.055, 17.0], [2.147, 2.429, 19.288], [6.154, 2.428, 19.286], [4.15, 4.295, 19.281], [2.152, 6.173, 19.29], [0.15, 4.295, 19.284], [6.154, 6.175, 19.255], [4.156, 8.057, 19.322], [2.154, 9.967, 19.319], [0.151, 8.059, 19.324], [6.155, 9.965, 19.313], [4.152, 0.554, 19.315], [0.15, 0.555, 19.317], [2.148, 4.3, 20.666], [6.155, 4.304, 20.656], [4.152, 6.164, 20.662], [2.151, 8.057, 20.674], [0.151, 6.17, 20.668], [6.156, 8.054, 20.669], [4.154, 9.962, 20.664], [2.15, 0.551, 20.673], [0.151, 9.964, 20.664], [6.155, 0.549, 20.67], [4.152, 2.44, 20.676], [0.149, 2.437, 20.684], [2.153, 2.441, 22.084], [6.152, 2.444, 22.08], [4.154, 4.306, 22.074], [2.151, 6.167, 22.081], [0.149, 4.309, 22.07], [6.155, 6.167, 22.078], [4.155, 8.047, 22.018], [2.146, 9.96, 22.038], [0.15, 8.052, 22.032], [6.161, 9.958, 22.036], [4.154, 0.549, 22.015], [0.15, 0.549, 22.044]]}}, {"contact_face": "(100)", "contact_strains_percent": [2.1, -2.8], "area_angstrom2": 68.0, "formula": "Be41Fe30Si50Te43", "electron_barrier_eV": 1.59, "hole_barrier_eV": 0.82, "interface_energy_J_per_m2": 2.08, "rough_electron_barriers_at_the_semiconductors_upper_and_lower_faces_from_the_field_in_its_middle_eV": [1.69, 1.48], "k_mesh": [6, 2, 1], "largest_force_eV_per_angstrom": 0.079, "relaxation_settled": true, "thickest_mixed_layer_angstrom": 0.0, "contact_atoms": 80, "contact_atoms_over_3.6_angstrom_from_the_semiconductors": 56, "structure_from_the_learned_potential": {"lattice_angstrom": [[0.0, 5.66, 0.0], [-12.007, 0.0, 0.0], [-2.789, -0.737, 43.363]], "species": ["Fe", "Fe", "Fe", "Fe", "Fe", "Si", "Si", "Si", "Si", "Si", "Si", "Si", "Si", "Si", "Si", "Fe", "Fe", "Fe", "Fe", "Fe", "Be", "Be", "Be", "Te", "Te", "Te", "Te", "Te", "Te", "Be", "Be", "Be", "Te", "Be", "Te", "Te", "Be", "Be", "Be", "Be", "Be", "Te", "Te", "Te", "Te", "Te", "Te", "Be", "Be", "Be", "Te", "Te", "Te", "Be", "Be", "Be", "Te", "Te", "Te", "Be", "Be", "Be", "Te", "Te", "Te", "Be", "Be", "Be", "Te", "Te", "Te", "Be", "Be", "Be", "Te", "Te", "Te", "Be", "Be", "Be", "Te", "Te", "Te", "Be", "Be", "Be", "Te", "Te", "Te", "Be", "Be", "Be", "Te", "Be", "Be", "Be", "Te", "Te", "Te", "Te", "Te", "Be", "Te", "Be", "Fe", "Fe", "Fe", "Fe", "Fe", "Si", "Si", "Si", "Si", "Si", "Si", "Si", "Si", "Si", "Si", "Fe", "Fe", "Fe", "Fe", "Fe", "Si", "Si", "Si", "Si", "Si", "Si", "Si", "Si", "Si", "Si", "Fe", "Fe", "Fe", "Fe", "Fe", "Si", "Si", "Si", "Si", "Si", "Si", "Si", "Si", "Si", "Si", "Fe", "Fe", "Fe", "Fe", "Fe", "Si", "Si", "Si", "Si", "Si", "Si", "Si", "Si", "Si", "Si"], "cartesian_positions_angstrom": [[-4.754, 5.644, -18.697], [-7.174, 4.526, -18.675], [-2.356, 1.108, -18.654], [-9.576, 3.386, -18.633], [-11.971, 2.245, -18.598], [-6.591, 0.725, -17.372], [-10.169, 1.558, -17.256], [-7.716, 2.77, -17.24], [-4.163, 1.826, -17.236], [-0.556, 0.407, -17.176], [-1.74, 2.907, -17.17], [-5.352, 3.866, -17.185], [-2.965, 4.942, -17.168], [-9.027, 5.175, -17.148], [-11.381, 3.992, -17.046], [-4.822, 5.728, -16.094], [-2.394, 1.106, -16.024], [-7.177, 4.662, -16.022], [-9.492, 3.281, -15.971], [-11.929, 2.109, -15.862], [-7.662, 2.806, -14.849], [-8.617, 5.01, -14.383], [-3.572, 5.716, -14.319], [-6.327, 0.742, -14.247], [-9.999, 1.65, -14.106], [-1.485, 1.51, -13.854], [-3.915, 4.3, -12.196], [-8.128, 4.207, -11.997], [-11.952, 4.347, -12.004], [-1.873, 2.96, -11.894], [-10.123, 2.809, -11.881], [-5.999, 3.142, -11.736], [-5.986, 1.416, -10.067], [-3.957, 5.67, -10.085], [-1.984, 1.427, -9.995], [-10.03, 1.385, -9.946], [-8.036, 5.679, -10.008], [-0.002, 5.614, -9.972], [-5.99, 2.823, -8.009], [-2.011, 2.829, -7.992], [-10.006, 2.84, -7.985], [-4.006, 4.261, -8.05], [-7.986, 4.247, -8.017], [-0.01, 4.23, -7.973], [-2.001, 1.415, -6.004], [-10.006, 1.415, -6.004], [-6.004, 1.415, -6.004], [0.0, 0.0, -6.004], [-8.005, 0.0, -6.004], [-4.002, 0.0, -6.004], [0.0, 4.245, -4.002], [-8.005, 4.245, -4.002], [-4.002, 4.245, -4.002], [-10.006, 2.83, -4.002], [-6.004, 2.83, -4.002], [-2.001, 2.83, -4.002], [-10.006, 1.415, -2.001], [-6.004, 1.415, -2.001], [-2.001, 1.415, -2.001], [-8.005, 0.0, -2.001], [-4.002, 0.0, -2.001], [0.0, 0.0, -2.001], [-8.005, 4.245, 0.0], [-4.002, 4.245, 0.0], [0.0, 4.245, 0.0], [-6.004, 2.83, 0.0], [-2.001, 2.83, 0.0], [-10.006, 2.83, 0.0], [-6.004, 1.415, 2.001], [-2.001, 1.415, 2.001], [-10.006, 1.415, 2.001], [-4.002, 0.0, 2.001], [0.0, 0.0, 2.001], [-8.005, 0.0, 2.001], [-4.002, 4.245, 4.002], [0.0, 4.245, 4.002], [-8.005, 4.245, 4.002], [-2.001, 2.83, 4.002], [-10.006, 2.83, 4.002], [-6.004, 2.83, 4.002], [-2.001, 1.415, 6.004], [-10.006, 1.415, 6.004], [-6.004, 1.415, 6.004], [0.0, 0.0, 6.004], [-8.005, 0.0, 6.004], [-4.002, 0.0, 6.004], [-8.048, 4.183, 7.962], [-11.994, 4.275, 8.0], [-3.97, 4.272, 8.082], [-1.964, 2.89, 7.965], [-6.006, 2.876, 7.999], [-10.034, 2.772, 8.017], [-6.058, 1.23, 9.846], [-11.99, 0.148, 9.882], [-8.184, 5.601, 9.906], [-3.9, 0.184, 10.017], [-1.954, 1.649, 10.06], [-10.02, 1.467, 10.06], [-8.393, 4.078, 12.01], [-11.844, 4.415, 12.204], [-3.527, 5.169, 12.382], [-2.067, 2.965, 12.517], [-6.787, 1.326, 12.721], [-1.048, 0.829, 12.838], [-9.989, 3.913, 14.002], [-0.408, 2.738, 14.052], [-7.582, 5.039, 14.113], [-2.725, 1.358, 14.099], [-5.11, 0.374, 14.181], [-10.545, 2.05, 15.177], [-2.198, 3.269, 15.266], [-0.896, 0.867, 15.286], [-5.781, 4.235, 15.295], [-4.531, 2.204, 15.3], [-9.397, 5.643, 15.297], [-8.167, 3.163, 15.3], [-11.77, 4.479, 15.367], [-6.968, 1.115, 15.459], [-3.327, 5.317, 15.461], [-9.962, 3.806, 16.71], [-0.347, 2.651, 16.726], [-7.568, 4.934, 16.754], [-2.746, 1.514, 16.76], [-5.16, 0.397, 16.777], [-10.543, 1.989, 18.003], [-8.15, 3.117, 18.03], [-0.924, 0.847, 18.033], [-3.331, 5.363, 18.066], [-5.747, 4.237, 18.039], [-9.38, 5.609, 18.029], [-6.972, 1.08, 18.079], [-11.776, 4.464, 18.036], [-2.158, 3.327, 18.036], [-4.559, 2.205, 18.046], [-9.965, 3.792, 19.386], [-7.562, 4.92, 19.401], [-0.351, 2.655, 19.399], [-2.747, 1.518, 19.413], [-5.149, 0.384, 19.414], [-10.545, 1.977, 20.719], [-8.145, 3.106, 20.726], [-0.934, 0.841, 20.732], [-3.332, 5.364, 20.746], [-5.738, 4.232, 20.734], [-9.373, 5.602, 20.722], [-6.964, 1.072, 20.739], [-11.776, 4.466, 20.736], [-2.164, 3.329, 20.745], [-4.56, 2.199, 20.742], [-9.965, 3.787, 22.043], [-7.557, 4.919, 22.038], [-0.357, 2.65, 22.06], [-2.748, 1.512, 22.078], [-5.146, 0.384, 22.056], [-10.549, 1.98, 23.414], [-8.141, 3.104, 23.419], [-0.936, 0.843, 23.434], [-3.332, 5.36, 23.45], [-5.728, 4.227, 23.426], [-9.37, 5.601, 23.392], [-6.957, 1.068, 23.422], [-11.784, 4.459, 23.44], [-2.168, 3.32, 23.467], [-4.56, 2.187, 23.445]]}, "structure_relaxed_in_r2scan": {"lattice_angstrom": [[0.0, 5.66, 0.0], [-12.007, 0.0, 0.0], [-2.797, -0.723, 43.372]], "species": ["Fe", "Fe", "Fe", "Fe", "Fe", "Si", "Si", "Si", "Si", "Si", "Si", "Si", "Si", "Si", "Si", "Fe", "Fe", "Fe", "Fe", "Fe", "Be", "Be", "Be", "Te", "Te", "Te", "Te", "Te", "Te", "Be", "Be", "Be", "Te", "Be", "Te", "Te", "Be", "Be", "Be", "Be", "Be", "Te", "Te", "Te", "Te", "Te", "Te", "Be", "Be", "Be", "Te", "Te", "Te", "Be", "Be", "Be", "Te", "Te", "Te", "Be", "Be", "Be", "Te", "Te", "Te", "Be", "Be", "Be", "Te", "Te", "Te", "Be", "Be", "Be", "Te", "Te", "Te", "Be", "Be", "Be", "Te", "Te", "Te", "Be", "Be", "Be", "Te", "Te", "Te", "Be", "Be", "Be", "Te", "Be", "Be", "Be", "Te", "Te", "Te", "Te", "Te", "Be", "Te", "Be", "Fe", "Fe", "Fe", "Fe", "Fe", "Si", "Si", "Si", "Si", "Si", "Si", "Si", "Si", "Si", "Si", "Fe", "Fe", "Fe", "Fe", "Fe", "Si", "Si", "Si", "Si", "Si", "Si", "Si", "Si", "Si", "Si", "Fe", "Fe", "Fe", "Fe", "Fe", "Si", "Si", "Si", "Si", "Si", "Si", "Si", "Si", "Si", "Si", "Fe", "Fe", "Fe", "Fe", "Fe", "Si", "Si", "Si", "Si", "Si", "Si", "Si", "Si", "Si", "Si"], "cartesian_positions_angstrom": [[-4.747, 5.632, -18.672], [-7.169, 4.535, -18.648], [-2.349, 1.112, -18.629], [-9.57, 3.404, -18.613], [-11.967, 2.263, -18.582], [-6.579, 0.739, -17.374], [-10.152, 1.566, -17.25], [-7.734, 2.785, -17.233], [-4.174, 1.794, -17.235], [-0.557, 0.432, -17.184], [-1.755, 2.914, -17.18], [-5.346, 3.859, -17.18], [-2.988, 4.97, -17.148], [-8.986, 5.183, -17.125], [-11.367, 4.008, -17.058], [-4.842, 5.705, -16.056], [-2.391, 1.12, -16.0], [-7.116, 4.662, -15.982], [-9.494, 3.31, -15.934], [-11.926, 2.136, -15.85], [-7.63, 2.812, -14.882], [-8.656, 4.948, -14.434], [-3.594, 5.712, -14.322], [-6.336, 0.808, -14.208], [-10.035, 1.68, -14.112], [-1.47, 1.515, -13.847], [-3.916, 4.294, -12.198], [-8.127, 4.196, -12.008], [-11.946, 4.346, -11.99], [-1.869, 2.964, -11.881], [-10.12, 2.809, -11.868], [-6.001, 3.078, -11.81], [-5.99, 1.422, -10.064], [-3.965, 5.672, -10.083], [-1.987, 1.425, -9.99], [-10.028, 1.375, -9.948], [-8.029, 5.673, -10.009], [-0.002, 5.614, -9.964], [-5.992, 2.829, -8.008], [-2.01, 2.829, -7.992], [-10.006, 2.832, -7.991], [-4.005, 4.261, -8.049], [-7.991, 4.245, -8.015], [-0.008, 4.227, -7.968], [-2.001, 1.415, -6.004], [-10.006, 1.415, -6.004], [-6.004, 1.415, -6.004], [0.0, 0.0, -6.004], [-8.005, 0.0, -6.004], [-4.002, 0.0, -6.004], [0.0, 4.245, -4.002], [-8.005, 4.245, -4.002], [-4.002, 4.245, -4.002], [-10.006, 2.83, -4.002], [-6.004, 2.83, -4.002], [-2.001, 2.83, -4.002], [-10.006, 1.415, -2.001], [-6.004, 1.415, -2.001], [-2.001, 1.415, -2.001], [-8.005, 0.0, -2.001], [-4.002, 0.0, -2.001], [0.0, 0.0, -2.001], [-8.005, 4.245, 0.0], [-4.002, 4.245, 0.0], [0.0, 4.245, 0.0], [-6.004, 2.83, 0.0], [-2.001, 2.83, 0.0], [-10.006, 2.83, 0.0], [-6.004, 1.415, 2.001], [-2.001, 1.415, 2.001], [-10.006, 1.415, 2.001], [-4.002, 0.0, 2.001], [0.0, 0.0, 2.001], [-8.005, 0.0, 2.001], [-4.002, 4.245, 4.002], [0.0, 4.245, 4.002], [-8.005, 4.245, 4.002], [-2.001, 2.83, 4.002], [-10.006, 2.83, 4.002], [-6.004, 2.83, 4.002], [-2.001, 1.415, 6.004], [-10.006, 1.415, 6.004], [-6.004, 1.415, 6.004], [0.0, 0.0, 6.004], [-8.005, 0.0, 6.004], [-4.002, 0.0, 6.004], [-8.047, 4.172, 7.951], [-11.989, 4.257, 7.988], [-3.967, 4.254, 8.067], [-1.959, 2.876, 7.96], [-6.005, 2.866, 7.998], [-10.029, 2.76, 8.018], [-6.042, 1.215, 9.846], [-11.972, 0.105, 9.875], [-8.168, 5.577, 9.888], [-3.879, 0.158, 9.998], [-1.93, 1.614, 10.034], [-10.013, 1.441, 10.05], [-8.344, 4.048, 12.003], [-11.835, 4.471, 12.232], [-3.528, 5.151, 12.382], [-2.115, 2.997, 12.613], [-6.838, 1.365, 12.726], [-1.076, 0.874, 12.848], [-9.985, 3.909, 13.994], [-0.39, 2.746, 14.033], [-7.585, 5.052, 14.106], [-2.751, 1.381, 14.075], [-5.106, 0.418, 14.142], [-10.552, 2.057, 15.178], [-2.187, 3.285, 15.254], [-0.925, 0.885, 15.281], [-5.781, 4.281, 15.265], [-4.524, 2.232, 15.286], [-9.405, 5.642, 15.291], [-8.152, 3.184, 15.298], [-11.775, 4.494, 15.368], [-6.969, 1.122, 15.451], [-3.333, 5.339, 15.455], [-9.963, 3.812, 16.714], [-0.351, 2.665, 16.724], [-7.572, 4.957, 16.762], [-2.747, 1.536, 16.758], [-5.161, 0.425, 16.769], [-10.552, 1.994, 18.0], [-8.149, 3.127, 18.021], [-0.932, 0.859, 18.033], [-3.336, 5.38, 18.06], [-5.748, 4.259, 18.031], [-9.383, 5.622, 18.028], [-6.975, 1.098, 18.073], [-11.78, 4.482, 18.033], [-2.16, 3.35, 18.035], [-4.559, 2.23, 18.038], [-9.963, 3.804, 19.392], [-7.559, 4.933, 19.411], [-0.354, 2.673, 19.406], [-2.752, 1.534, 19.425], [-5.152, 0.406, 19.418], [-10.547, 1.99, 20.727], [-8.146, 3.119, 20.735], [-0.937, 0.858, 20.742], [-3.339, 5.382, 20.758], [-5.743, 4.249, 20.746], [-9.374, 5.617, 20.727], [-6.969, 1.086, 20.748], [-11.779, 4.483, 20.742], [-2.17, 3.348, 20.755], [-4.567, 2.218, 20.755], [-9.966, 3.807, 22.064], [-7.56, 4.933, 22.062], [-0.358, 2.669, 22.08], [-2.751, 1.531, 22.103], [-5.151, 0.402, 22.082], [-10.554, 1.994, 23.43], [-8.147, 3.111, 23.442], [-0.934, 0.863, 23.455], [-3.337, 5.38, 23.475], [-5.736, 4.24, 23.448], [-9.37, 5.621, 23.406], [-6.968, 1.076, 23.444], [-11.784, 4.484, 23.456], [-2.166, 3.349, 23.484], [-4.567, 2.208, 23.472]]}}], "notes_on_the_results": {"notes": ["in cells 1 and 2 the two interfaces together are rich in the semiconductor's anions, as the search could choose among a face's endings and add atoms; a real contact with fewer to draw on could have another barrier", "the chemical potentials given are in the middle of the range that the two crystals allow; the search could add or remove atoms at those, as if from a reservoir, and the interface energy includes what that gained; had the two crystals been their only source, with pure elements left over, the same cells would give about 2.4 J/m², or less if those elements reacted in turn"]}, "run_times": ["structure search with the learned potential PET-MAD, 5 runs (104 to 198 atoms): 451 to 909 s each on 16 vCPUs (AMD EPYC).", "r²SCAN relaxation in our DFT code, 4 runs (104 to 198 atoms): 100 to 412 s each on 16 vCPUs (AMD EPYC, Intel Xeon).", "r²SCAN single point in our DFT code (113 atoms): 1,093 s on 16 vCPUs (Intel Xeon).", "r²SCAN single point in our DFT code, 3 runs (104 to 198 atoms): 112 to 307 s each on 16 vCPUs (AMD EPYC, Intel Xeon)."]}